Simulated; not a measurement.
{"step": "Si2H6* → SiH3SiH2* + H*", "covered_by": "Me-amd*, 4 in the cell, or 2.4 a nm²", "abbreviations": {"Me-amd": "N,N'-dimethylacetamidinate, C4H9N2"}, "face": "Ru(10-15)", "about": "Part of a network of reactions for the thermal atomic layer deposition of Ru on itself. The slab was cut from the crystal at rev-vdW-DF2's lattice (a = 2.711, c = 4.276 Å), and is 7.2 Å thick, with its lowest 50% of atoms held. It has narrow (0001) terraces, between steps of both close-packed sorts. In rev-vdW-DF2's tests of this slab with Cl, CO and an adatom, a finer k-mesh than the energies' moved an energy of adsorption by up to 0.01 eV (0.6%), a wider cell (where the site was the same) by 0.01 eV (0.6%), and more held layers by 0.13 eV (7.0%), where the percentages are of those energies' mean size.", "method": "Plane-wave PAW DFT in our DFT code. rev-vdW-DF2 made the structures and vibrations, from starts that learned potentials proposed, and r²SCAN+rVV10, optB88-vdW and RPBE are single points on those structures. optB88-vdW is close kin to rev-vdW-DF2, so their agreement shows little. RPBE has no dispersion, so it binds large fragments too weakly, to the slab and to each other. A star marks what is adsorbed. Energies are electronic, with no zero-point energy unless they say so. PET-MAD ran with D3 dispersion. The slab is Ru100, with its lowest 50 atoms held, in a cell of 1.69 nm² by 25 Å, with a dipole correction. Its k-mesh is 2×2 shifted for structures and 2×2 shifted for energies, which are extrapolated from a Gaussian smearing of 0.2 eV. Each energy had a search for lower electronic states. rev-vdW-DF2's also tested for a magnet, and the other methods have spin only where it found one. In a bond or a structure the slab's atoms are marked (s) and the layer's (l), and z is from the slab's highest atom under the layer alone. Atoms count as bonded within 1.22 times the sum of their covalent radii plus 0.1 Å, and hollows of different stacking aren't told apart. Wavenumbers are with the slab held still, so by the reduced mass the stretch of a bond to one of its atoms is too low, by up to about half where that atom is much the lighter. The layer is held still too, so the stretch of a heavy atom's bond to one of its light atoms can be several times too low. The layer's copies are spectators, and whatever the equation names is added to them. Every structure has that same count, which stay whole on the slab but are arranged anew, and its energy is taken against the layer alone, as its own search arranged it, which needn't be the lowest way. What is added can squeeze the spectators into the rest of a small cell, which can cost more than on a wide face at this coverage. Only a metal atom that is added, bare or in a complex, may bond to spectators, and not if one of its ligands is their like. Any other bond to one counts as another species, and so as another step. Whether such a layer would form, or last at a process's temperature, isn't tested here. Each reactant and product is at its lowest found, in a cell of its own with the whole layer. But Si2H6* was sought by landing the free molecule, so a lower form may lie behind a barrier. A path may pass through such a form, and the values still count from the given one.", "the_layer_alone_in_rev-vdW-DF2": {"copies_by_their_bonds": {"N to 1 Ru (×2)": 4}}, "search": "The learned potential PET-MAD began 18 scans and 40 guesses with the bonds half made, tried tops in 64 further arrangements of the spectators, and refined the lowest. DFT tried 2 of its lowest paths, and a lower one may exist. Moves between sites, of the spectators too, are taken to be faster than the step.", "known_errors": ["Against 15 barriers of small molecules on Ru, Rh, Ir and NiAl, derived from measurements (three are those of functionals that match molecular beams, one of them RPBE), the mean absolute error was 0.41 eV (46% of the mean size) in rev-vdW-DF2, 0.50 (55%) in r²SCAN+rVV10, 0.35 (39%) in optB88-vdW and 0.16 (18%) in RPBE. On average rev-vdW-DF2 put the 7 from the gas 0.56 eV (77%) too low, the 5 splittings on the surface 0.29 eV (31%) too low and the 3 recombinations 0.28 eV (22%) too high. In rev-vdW-DF2, 29 differences between them of over 0.2 eV (0.87 on average) were 58% off, and 86% had the right sign. So rev-vdW-DF2 missed our pass mark (0.2 eV and 25%, with differences under 50% off and 85% right in sign). RPBE met it. Trends between faces are barely tested. No measured case had a halogen, a precursor or a large ligand, or was on Mo or a silicide.", "That check is of clean faces. Among spectators only two values were checked, water's binding among O on Ru and CO's barrier to burning among O on Rh (with 0.44 of a layer, against the measured 0.5), and the mean absolute error was 0.18 eV (20% of the mean size) in rev-vdW-DF2, 0.33 (37%) in r²SCAN+rVV10, 0.18 (21%) in optB88-vdW and 0.27 (30%) in RPBE. These are too few for a pass.", "A lower arrangement may exist. A fragment that is no step's reactant has seldom had such a start.", "Of 161 random states and tops on covered faces, a search twice as long from another seed found one lower by over 0.1 eV for 29 (18%), by 1.12 eV at most, and only a higher one for 25. It found one for 1 of the 2 that had none.", "In 14 random cases with no spin in the narrower cells, VASP's r²SCAN+rVV10 gave the saddles' heights over their two ends within 0.008 eV of this program's on average (1.0% of their mean size), and 0.04 eV at worst."], "outcome": "The top is a saddle that was converged on DFT's forces, with a negative curvature along its mode. DFT relaxations from its two sides gave the structures before and after it. Those could stop at 0.05 eV/Å, so either may be a shelf and no true minimum.", "top_above_the_reactants_eV": {"covered": {"rev-vdW-DF2": 0.05, "r²SCAN+rVV10": 0.08, "optB88-vdW": 0.06, "RPBE": 0.06, "range": "0.03 eV, of values near zero (0.03 eV without RPBE)"}}, "top_above_the_free_molecule_eV": {"covered": {"rev-vdW-DF2": -3.96, "r²SCAN+rVV10": -4.63, "optB88-vdW": -3.45, "RPBE": -1.47, "range": "3.16 eV, 94% of their mean size (1.18 eV without RPBE)", "signs": "agree"}}, "top_above_the_products_eV": {"covered": {"rev-vdW-DF2": 0.58, "r²SCAN+rVV10": 0.65, "optB88-vdW": 0.61, "RPBE": 0.39, "range": "0.26 eV, 47% of their mean size (0.07 eV without RPBE)"}}, "reaction_energy_eV": {"covered": {"rev-vdW-DF2": -0.53, "r²SCAN+rVV10": -0.57, "optB88-vdW": -0.55, "RPBE": -0.33, "range": "0.24 eV, 48% of their mean size (0.04 eV without RPBE)", "signs": "agree"}}, "rates": {"about": "By transition-state theory, at kT/h over the highest in free energy of the top and the two sides, with no tunnelling, diffusion or count of equivalent paths. Where two fragments meet, a constant is per site, and is to be multiplied by both coverages. The adsorbate's atoms vibrate harmonically on a rigid slab, with imaginary modes and those under 50 cm⁻¹ raised to that, which understates the entropy of what is loosely bound. They leave out the layer's own vibrations and the entropy of its arrangements.", "°C": [200, 300, 400], "forward": {"rev-vdW-DF2_zero_point_change_to_the_top_eV": -0.06, "rev-vdW-DF2_prefactor_over_the_top_at_300_°C_per_s": "1.5e+13", "log10_rate_constant_per_s": {"rev-vdW-DF2": [13.0, 13.1, 13.1], "r²SCAN+rVV10": [12.9, 13.0, 13.1], "optB88-vdW": [13.0, 13.1, 13.1], "RPBE": [13.0, 13.1, 13.1], "range": [0.1, 0.1, 0.0], "range_without_RPBE": [0.1, 0.1, 0.0]}}, "backward": {"rev-vdW-DF2_zero_point_change_to_the_top_eV": -0.04, "rev-vdW-DF2_prefactor_over_the_top_at_300_°C_per_s": "1.9e+13", "log10_rate_constant_per_s": {"rev-vdW-DF2": [7.3, 8.4, 9.2], "r²SCAN+rVV10": [6.7, 7.9, 8.8], "optB88-vdW": [7.1, 8.2, 9.0], "RPBE": [9.4, 10.2, 10.7], "range": [2.7, 2.3, 1.9], "range_without_RPBE": [0.6, 0.5, 0.4]}}, "from_the_gas": {"about": "Of an ideal gas that is trapped at every collision, and then either leaves or takes this step, on 15 sites a nm². It assumes a free way to where the path begins, which may be a ready hole in the layer, so the real chance may be orders of magnitude lower.", "collisions_per_site_and_s_at_10_Pa": [10000.0, 9300.0, 8600.0], "log10_chance_per_collision_if_the_way_in_is_free": {"rev-vdW-DF2": [0.0, 0.0, 0.0], "r²SCAN+rVV10": [0.0, 0.0, 0.0], "optB88-vdW": [0.0, 0.0, 0.0], "RPBE": [0.0, 0.0, 0.0], "range": [0.0, 0.0, 0.0], "range_without_RPBE": [0.0, 0.0, 0.0]}}}, "in_rev-vdW-DF2": {"apart": {"Si2H6*": "Si to 3 Ru (×2); H to 1 Ru (×4)", "H*": "H to 3 Ru", "SiH3SiH2*": "Si to 3 Ru (×2); H to 1 Ru (×3)"}, "along_the_path": {"before": {"eV_against_the_top_on_the_structures_mesh": -0.05, "parting_Si5–H7_Å": 1.79, "bonded": "Si to 3 Ru (×2); H to 1 Ru (×4)"}, "top": {"eV_against_the_top_on_the_structures_mesh": 0.0, "parting_Si5–H7_Å": 2.34, "bonded": "Si to 3 Ru (×2); H to 1 Ru (×4)"}, "after": {"eV_against_the_top_on_the_structures_mesh": -0.14, "parting_Si5–H7_Å": 2.76, "bonded": "Si to 3 Ru (×2); H to 1 Ru (×3); H to 3 Ru"}}, "at_the_top": {"bonds_to_the_slab_Å": {"Si1–Ru(s)": [2.33, 2.35, 2.41], "H2–Ru(s)": [1.7], "H3–Ru(s)": [1.71], "Si5–Ru(s)": [2.33, 2.35, 2.38], "H7–Ru(s)": [1.66], "H8–Ru(s)": [1.7]}, "own_bonds_Å": {"Si1–H2": 1.85, "Si1–H3": 1.81, "Si1–H4": 1.51, "Si1–Si5": 2.87, "Si5–H6": 1.51, "Si5–H8": 1.74}, "bader_charge_e": 0.32, "bader_charges_e": {"Si1": 1.45, "H2": -0.32, "H3": -0.36, "H4": -0.65, "Si5": 1.4, "H6": -0.65, "H7": -0.14, "H8": -0.41}, "work_function_eV": {"the_layer_alone": 2.95, "with_it": 3.06}, "wavenumbers_cm-1": "320i 176 203 208 246 261 312 368 379 416 478 529 560 575 612 730 816 1016 1648 1686 1716 1718 2051 2061", "to_the_nearest_spectators_Å": ["H8–C(l) 2.51", "H7–N(l) 2.83", "H3–H(l) 3.26"], "structure_Å": "Si1 0.00 0.00 1.28; H2 -1.59 0.92 1.53; H3 1.45 0.88 0.65; H4 0.46 0.31 2.68; Si5 1.47 -2.46 1.23; H6 2.07 -2.23 2.59; H7 3.40 -1.60 0.23; H8 1.31 -4.17 1.51; Ru(s) 0.91 0.43 -0.91; Ru(s) -0.42 -1.89 -0.05; Ru(s) -1.72 0.66 -0.14; Ru(s) 2.26 -1.99 -0.91; Ru(s) 0.86 -4.33 -0.13; C(l) 2.61 -5.80 2.91; N(l) 5.30 -0.48 2.01; H(l) 2.74 2.68 3.05"}}, "notes": ["Some of the clean face's values are from a cell of another width."], "doubts": ["The barrier to getting through the layer from the gas has no estimate here, and may be what limits this step.", "Some of these results are doubtful; see the notes after them."], "notes_on_the_results": {"doubts": ["In rev-vdW-DF2 3 of 5 starts of Si2H6* didn't stay as they were. The lowest of those became SiH2SiH2* + 2 H*, 0.02 eV above the given state, which may be short-lived.", "On PET-MAD 26 of 56 starts of Si2H6* broke up, so it may split where it reaches the slab, as most of those starts put it in a ready hole in the layer. Its state is only the lowest that stayed whole.", "In rev-vdW-DF2 1 of 4 starts of SiH3SiH2* didn't stay as they were. The lowest of those became SiH2SiH2* + H*, 0.16 eV below the given state, which may be short-lived.", "In rev-vdW-DF2 1 of 2 starts of SiH3SiH2* on the clean face didn't stay as they were. The lowest of those became SiH2SiH* + 2 H*, 0.71 eV below the given state, which may be short-lived."]}, "run_times": ["a search for a fragment's layers with the learned potential PET-MAD (220 atoms): 7,335 s on 16 vCPUs (AMD EPYC).", "anneals by molecular dynamics, and relaxations with a learned potential, and not DFT (160 atoms): 135 s on one shared H100.", "relaxations with a learned potential, and not DFT (160 atoms): 3 s on one shared H100.", "rev-vdW-DF2 relaxation of a slab in our DFT code, 4 runs (160 atoms): 774 to 1,105 s each on 16 vCPUs (AMD EPYC).", "rev-vdW-DF2 single point on a slab in our DFT code, with a search for lower electronic states, 3 runs (160 to 168 atoms): 194 to 750 s each on 16 vCPUs (AMD EPYC, Intel Xeon).", "a search for a fragment's poses with the learned potential PET-MAD (108 atoms): 1,037 s on 16 vCPUs (Intel Xeon).", "a search for a step's saddles with the learned potential PET-MAD, 2 runs (108 to 168 atoms): 1,071 to 2,312 s each on 16 vCPUs (AMD EPYC, Intel Xeon).", "a search for a fragment's poses among spectators with the learned potential PET-MAD (168 atoms): 2,179 s on 16 vCPUs (AMD EPYC).", "rev-vdW-DF2 search for a saddle and its ends in our DFT code, with the learned potential PET-MAD choosing the steps (168 atoms): 1,747 s on 16 vCPUs (AMD EPYC).", "r²SCAN+rVV10 single point on a slab in our DFT code, with a search for lower electronic states, 2 runs (160 to 168 atoms): 316 to 678 s each on 16 vCPUs (AMD EPYC, Intel Xeon).", "optB88-vdW single point on a slab in our DFT code, with a search for lower electronic states, 2 runs (160 to 168 atoms): 80 to 84 s each on 16 vCPUs (AMD EPYC).", "RPBE single point on a slab in our DFT code, with a search for lower electronic states, 2 runs (160 to 168 atoms): 51 to 85 s each on 16 vCPUs (AMD EPYC).", "rev-vdW-DF2 force constants of an adsorbate by finite differences in our DFT code, 2 runs (168 atoms): 827 to 2,198 s each on 16 vCPUs (AMD EPYC, Intel Xeon)."]}